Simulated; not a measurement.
{"step": "Ru(C2H5)Cp(CO)* → Ru(C2H5)(Cp)* + CO*", "abbreviations": {"Cp": "cyclopentadienyl, C5H5"}, "face": "Ru(10-15)", "about": "Part of a network of reactions for the thermal atomic layer deposition of Ru on itself. The slab was cut from the crystal at rev-vdW-DF2's lattice (a = 2.711, c = 4.276 Å), and is 7.2 Å thick, with its lowest 50% of atoms held. It has narrow (0001) terraces, between steps of both close-packed sorts. In rev-vdW-DF2's tests of this slab with Cl, CO and an adatom, a finer k-mesh than the energies' moved an energy of adsorption by up to 0.01 eV (0.6%), a wider cell (where the site was the same) by 0.01 eV (0.6%), and more held layers by 0.13 eV (7.0%), where the percentages are of those energies' mean size.", "method": "Plane-wave PAW DFT in our DFT code. rev-vdW-DF2 made the structures and vibrations, from starts that learned potentials proposed, and r²SCAN+rVV10, optB88-vdW and RPBE are single points on those structures. optB88-vdW is close kin to rev-vdW-DF2, so their agreement shows little, and RPBE has no dispersion, so it binds large fragments too weakly. A star marks what is adsorbed. Each fragment is alone in its cell on a clean face, where a film that grows is crowded and rough. Energies are electronic, with no zero-point energy unless they say so. The slab is Ru100, with its lowest 50 atoms held, in a cell of 1.69 nm² by 25 Å, with a dipole correction. Its k-mesh is 2×2 shifted for structures and 2×2 shifted for energies, which are extrapolated from a Gaussian smearing of 0.2 eV. Each energy had a search for lower electronic states. rev-vdW-DF2's also tested for a magnet, and the other methods have spin only where it found one. Wavenumbers are with the slab held still, so by the reduced mass the stretch of a bond to one of its atoms is too low, by up to about half where that atom is much the lighter. Reactants and products are each at their lowest found, and apart, from runs that aren't among those timed here. Atoms count as bonded within 1.22 times the sum of their covalent radii plus 0.1 Å, and hollows of different stacking aren't told apart.", "search": "The learned potential PET-MAD began 18 scans and 40 guesses with the bonds half made, and refined the lowest, which it also tried at 24 other places. Another learned potential climbed from 32 copies of the lowest tops. A second search began from a low pose of Ru(C2H5)Cp(CO)* that DFT had relaxed. DFT tried 4 of the lowest paths, and a lower one may exist. Moves between sites and conformers are taken to be faster than the step. One calculator jumped between all these structures, which is the likely cause of any warning on its trajectory's energy.", "known_errors": ["Against 15 barriers of small molecules on Ru, Rh, Ir and NiAl, derived from measurements (three are those of functionals that match molecular beams, one of them RPBE), the mean absolute error was 0.41 eV (46% of the mean size) in rev-vdW-DF2, 0.50 (55%) in r²SCAN+rVV10, 0.35 (39%) in optB88-vdW and 0.16 (18%) in RPBE. On average rev-vdW-DF2 put the 7 from the gas 0.56 eV (77%) too low, the 5 splittings on the surface 0.29 eV (31%) too low and the 3 recombinations 0.28 eV (22%) too high. In rev-vdW-DF2, 29 differences between them of over 0.2 eV (0.87 on average) were 58% off, and 86% had the right sign. So rev-vdW-DF2 missed our pass mark (0.2 eV and 25%, with differences under 50% off and 85% right in sign). RPBE met it. Trends between faces are barely tested. No measured case had a halogen, a precursor or a large ligand, or was on Mo or a silicide.", "In all 26 whole reactions that were checked against tabulated enthalpies (of metal halides, carbonyls and RuO₄), all four methods put the way from the gaseous precursor to the film too far uphill, by a mean 1.6 to 1.9 eV a molecule (47% to 57% of the mean size). Their spread doesn't show this error, and how it's shared among the steps is unknown.", "A random 162 steps were searched again on PET-MAD alone, about three times as hard and from another seed. In rev-vdW-DF2 its top was over 0.1 eV lower (about 14% of a typical barrier) in 24, and that much higher in 11. Only 10 of the lower ones were converged saddles that lead to the products, and those were at most 0.5 eV lower.", "As a test of the program alone, VASP made r²SCAN+rVV10 single points on the same structures for 1099 steps of smaller fragments without spin. Its barriers differed from our DFT code's by a mean 0.004 eV (0.6% of their mean size), and by at most 0.03."], "outcome": "The top is a saddle that was converged on DFT's forces, with a negative curvature along its mode. DFT relaxations from its two sides gave the structures before and after it. Those could stop at 0.05 eV/Å, so either may be a shelf and no true minimum.", "top_above_the_reactants_eV": {"rev-vdW-DF2": 0.1, "r²SCAN+rVV10": 0.11, "optB88-vdW": 0.08, "RPBE": 0.05, "range": "0.06 eV, of values near zero (0.03 eV without RPBE)"}, "reaction_energy_eV": {"rev-vdW-DF2": -0.24, "r²SCAN+rVV10": -0.34, "optB88-vdW": -0.17, "RPBE": 0.01, "range": "0.35 eV, 184% of their mean size (0.17 eV without RPBE)", "signs": "too near zero to tell"}, "rates": {"about": "By transition-state theory, at kT/h over the highest in free energy of the top and the two sides, with no tunnelling, diffusion or count of equivalent paths. Where two fragments meet, a constant is per site, and is to be multiplied by both coverages. The adsorbate's atoms vibrate harmonically on a rigid slab, with imaginary modes and those under 50 cm⁻¹ raised to that, which understates the entropy of what is loosely bound.", "°C": [200, 300, 400], "forward": {"rev-vdW-DF2_zero_point_change_to_the_top_eV": -0.01, "rev-vdW-DF2_prefactor_over_the_top_at_300_°C_per_s": "6.4e+12", "log10_rate_constant_per_s": {"rev-vdW-DF2": [11.8, 12.0, 12.2], "r²SCAN+rVV10": [11.7, 11.9, 12.1], "optB88-vdW": [12.0, 12.2, 12.3], "RPBE": [12.0, 12.0, 12.1], "range": [0.3, 0.3, 0.2], "range_without_RPBE": [0.3, 0.3, 0.2]}}, "backward": {"rev-vdW-DF2_zero_point_change_to_the_top_eV": -0.02, "rev-vdW-DF2_prefactor_over_the_top_at_300_°C_per_s": "5.3e+13", "log10_rate_constant_per_s": {"rev-vdW-DF2": [10.2, 10.9, 11.4], "r²SCAN+rVV10": [9.0, 9.9, 10.5], "optB88-vdW": [11.2, 11.7, 12.1], "RPBE": [13.0, 13.1, 13.1], "range": [4.0, 3.2, 2.6], "range_without_RPBE": [2.2, 1.8, 1.6]}}}, "in_rev-vdW-DF2": {"apart": {"Ru(C2H5)Cp(CO)*": "Ru to 5 Ru; C to 1 Ru (×7); H to 1 Ru", "Ru(C2H5)(Cp)*": "Ru to 5 Ru; C to 1 Ru (×5); H to 1 Ru", "CO*": "C to 3 Ru; O to 2 Ru"}, "along_the_path": {"before": {"eV_against_the_top_on_the_structures_mesh": -0.1, "parting_Ru1–C19_Å": 2.01, "bonded": "Ru to 5 Ru; C to 1 Ru (×7); H to 1 Ru"}, "top": {"eV_against_the_top_on_the_structures_mesh": 0.0, "parting_Ru1–C19_Å": 2.33, "bonded": "Ru to 5 Ru; C to 1 Ru (×7); H to 1 Ru"}, "after": {"eV_against_the_top_on_the_structures_mesh": -0.33, "parting_Ru1–C19_Å": 3.31, "bonded": "Ru to 5 Ru; C to 1 Ru (×6); H to 1 Ru; C to 2 Ru"}}, "at_the_top": {"bonds_to_the_slab_Å": {"Ru1–Ru(s)": [2.51, 2.55, 2.64, 2.66, 2.73], "C2–Ru(s)": [2.35], "H3–Ru(s)": [1.91], "C9–Ru(s)": [2.19], "C11–Ru(s)": [2.27], "C13–Ru(s)": [2.22], "C15–Ru(s)": [2.25], "C17–Ru(s)": [2.24], "C19–Ru(s)": [1.93]}, "own_bonds_Å": {"Ru1–C2": 2.16, "C2–H3": 1.17, "C2–C5": 1.53, "Ru1–C9": 2.49, "Ru1–H10": 2.0, "C9–C11": 1.49, "C11–C13": 1.43, "C13–C15": 1.46, "C9–C17": 1.49, "C15–C17": 1.43, "Ru1–C19": 2.33, "C19–O20": 1.18}, "bader_charge_e": -0.73, "bader_charges_e": {"Ru1": 0.3, "C2": -0.26, "C5": 0.02, "C9": -0.18, "C11": -0.11, "C13": -0.12, "C15": -0.11, "C17": -0.12, "C19": 0.72, "O20": -1.11}, "work_function_eV": {"clean": 4.87, "with_it": 4.46}, "d_band_centre_of_the_bonded_atoms_when_clean_eV": -1.42, "largest_move_of_a_slab_atom_Å": 0.15, "wavenumbers_cm-1": "203i 54 84 94 96 112 122 139 145 160 175 214 237 259 290 316 327 337 392 441 543 564 604 717 731 747 753 810 850 881 892 898 954 979 985 1009 1037 1082 1125 1153 1208 1226 1316 1331 1348 1366 1417 1426 1446 1795 2237 2533 2898 2950 2961 2983 3080 3089 3099 3103", "structure_Å": "Ru1 0.00 0.00 0.65; C2 0.60 1.50 2.08; H3 1.37 2.34 1.80; H4 1.21 0.97 2.84; C5 -0.62 2.18 2.69; H6 -1.21 1.47 3.29; H7 -0.32 3.00 3.37; H8 -1.28 2.61 1.92; C9 -1.96 -1.21 1.58; H10 -1.11 -0.72 2.15; C11 -2.10 -2.66 1.86; H12 -1.25 -3.28 2.14; C13 -3.46 -2.94 2.19; H14 -3.83 -3.85 2.67; C15 -4.20 -1.68 2.19; H16 -5.18 -1.56 2.65; C17 -3.30 -0.62 1.88; H18 -3.42 0.42 2.19; C19 1.82 -1.24 1.42; O20 1.56 -1.87 2.38; Ru(s) -0.67 1.05 -1.53; Ru(s) 0.65 -1.41 -1.51; Ru(s) -1.97 -1.23 -0.61; Ru(s) 1.27 2.09 -0.09; Ru(s) 2.61 -0.34 -0.09; Ru(s) -3.21 -3.50 0.06; Ru(s) -4.54 -1.04 0.06"}}, "notes": ["Whatever has over nine atoms other than H is in a wider cell than the rest. Each energy is taken against its own cell's clean slab."], "doubts": ["Some of these results are doubtful; see the notes after them."], "notes_on_the_results": {"doubts": ["Ru(C2H5)Cp(CO)* has a ring that lies on the slab, and holds its Ru by only one carbon, so it's well on the way to splitting.", "Ru(C2H5)(Cp)* has a ring that lies on the slab, and holds its Ru by only one carbon, so it's well on the way to splitting."]}, "run_times": ["a search for a fragment's poses with the learned potential PET-MAD (120 atoms): 1,205 s on 16 vCPUs (Intel Xeon).", "a search for a step's saddles with the learned potential PET-MAD, 2 runs (120 atoms): 791 to 1,164 s each on 16 vCPUs (AMD EPYC, Intel Xeon).", "rev-vdW-DF2 search for a saddle and its ends in our DFT code, with the learned potential PET-MAD choosing the steps, 3 runs (120 atoms): 1,299 to 4,178 s each on 16 vCPUs (AMD EPYC, Intel Xeon).", "rev-vdW-DF2 relaxation of a slab in our DFT code (100 atoms): 60 s on 16 vCPUs (AMD EPYC).", "rev-vdW-DF2 single point on a slab in our DFT code, with a search for lower electronic states, 3 runs (100 to 120 atoms): 44 to 772 s each on 16 vCPUs (AMD EPYC).", "r²SCAN+rVV10 single point on a slab in our DFT code, with a search for lower electronic states, 2 runs (100 to 120 atoms): 226 to 340 s each on 16 vCPUs (AMD EPYC).", "optB88-vdW single point on a slab in our DFT code, with a search for lower electronic states, 2 runs (100 to 120 atoms): 54 to 336 s each on 16 vCPUs (AMD EPYC, Intel Xeon).", "RPBE single point on a slab in our DFT code, with a search for lower electronic states, 2 runs (100 to 120 atoms): 59 to 62 s each on 16 vCPUs (AMD EPYC, Intel Xeon).", "searches for saddles and their ends with a learned potential, and not DFT (120 atoms): 43 s on one shared H100.", "rev-vdW-DF2 force constants of an adsorbate by finite differences in our DFT code, 4 runs (120 atoms): 1,068 to 2,206 s each on 16 vCPUs (AMD EPYC, Intel Xeon)."]}